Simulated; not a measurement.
{"formula": "BaAg2AsSe4", "space_group": "I222", "property": "Bader charges", "method": {"name": "r²SCAN+rVV10, with Bader's analysis of the density", "program": "our DFT code", "known_error": "In our tests on over 100 crystals, our DFT code's and VASP's mean charges of an element differed by 0.01 e in the median, and by about 0.3 e at most, in perchlorates, where our DFT code's match a calculation with all the electrons."}, "notes": ["A Bader charge is not an oxidation state: in a salt it's usually smaller, and in an alloy it also counts how the atoms share the space.", "Our own script averages the atoms' charges, and gives any maximum of the density on a bond between two like atoms of a non-metal or metalloid to those atoms.", "Electrons between the atoms, as in an electride, count as an atom's unless the density has a maximum there."], "values": {"mean_charges_e": {"Ag": 0.28, "Ba": 1.48, "As": 0.61, "Se": -0.66}, "mean_basin_volumes_Å3": {"Ag": 22.2, "Ba": 27.2, "As": 18.9, "Se": 30.9}}, "structure": {"cell": {"a": 6.982, "b": 7.41, "c": 8.281}, "sites": [["Ag", "4i", 0, 0, 0.3199], ["Ba", "2b", 0.5, 0, 0], ["As", "2d", 0, 0.5, 0], ["Se", "8k", 0.1975, 0.3018, 0.1724]], "relaxed_in": "r²SCAN+rVV10", "starting_structure": "a calculated one from the Alexandria database"}, "ground_state": {"method": "r²SCAN+rVV10", "program": "our DFT code", "energy_above_hull_meV_per_atom": 86, "magnetic_order": "none"}, "run_times": {"this_property": ["Our DFT code, r²SCAN+rVV10 single point with Bader charges (8 atoms, 432 k-points): 17 s on 16 vCPUs (AMD EPYC)."]}}